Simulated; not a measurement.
{"material": "amorphous Ta₆₂Si₃₈ oxide", "nominal_atomic_percent": {"O": 69.79, "Si": 11.48, "Ta": 18.73}, "how_its_cells_were_made": "The learned potential PET-MAD-S 1.6 cooled 6 melts of about 96 atoms (starting temperature 4200 to 4500 K) at 93 to 99 K/ps, with its pressure corrected to DFT's, to 45% of their starting temperature, and then to 300 K in a few ps. VASP, in r²SCAN+rVV10 without spin, then relaxed each glass's atoms and volume at 0 K. Springs kept the hot anions from pairing. So fast a quench leaves more disorder than a real glass has, and the composition may really crystallise or unmix.", "cells": 6, "density": {"method": "The volume that VASP's r²SCAN+rVV10 gave after the learned potential's quench.", "known_error": "It was 4% from the measured density (root mean square) in 45 oxide glasses and dense films.", "g_per_cm3": 5.61}, "thermal_conductivity": {"method": "Calculated by the harmonic theory of Allen and Feldman, in r²SCAN+rVV10 without spin, by our plane-wave PAW DFT code. That relaxed each cell's atoms again at its volume, to 0.003 eV/Å, and found its force constants by perturbation theory, at 500 eV and Γ. They were interpolated to 4×4×4 wavevectors, with the long-ranged forces of the Born charges. A mode's diffusivity sums its couplings to the others by the heat flux, and we gave that sum's delta function a Gaussian's standard deviation of 1.3 meV, which is four spacings of the lower half of the modes. The modes have Bose–Einstein statistics, and the structure is frozen at every temperature. Anharmonicity, the long free paths of sound waves, any electrons' heat and a film's interfaces are left out.", "known_error": "It usually reads low, and it failed its check on films. For about 55 bulk oxide glasses at room temperature, it gave a median 0.8 of the measured value, and 0.65 to 1.1 for eight in ten. About a quarter of those were measured as diffusivities, which we multiplied by our own heat capacities. For 19 oxide and nitride films the median was 0.8 too, but that range was 0.5 to 1.6, and it predicted the changes between one laboratory's films no better than assuming none. In–Zn and In–Ga–Zn oxides read 0.45 to 0.75, and no oxide of Hf or Zr could be checked. Other temperatures are nearly unchecked, and the cold values can be much lower still, as Si₃N₄'s was at 100 K.", "numerical_tests": "In tests on three to fourteen oxide cells each, other k-points, a higher cutoff or HSE06 moved the value at 300 K by under 2%. Twice the atoms moved Al₂O₃'s by 2%, and SiO₂'s by −1 ± 8%. VASP's force constants, with our own sum, agreed within 3% in two cells.", "cautions": ["Some of these results are doubtful; see the notes after them."], "at_300_k_w_per_m_k": 0.638, "its_standard_error_over_the_cells": 0.01, "by_cell_at_300_k_w_per_m_k": {"1": 0.633, "2": 0.619, "3": 0.612, "4": 0.643, "5": 0.641, "6": 0.682}, "thermal_diffusivity_at_300_k_mm2_per_s": 0.322, "by_temperature_w_per_m_k": {"100 K": 0.343, "150 K": 0.456, "200 K": 0.534, "250 K": 0.593, "300 K": 0.638, "400 K": 0.702, "500 K": 0.742, "600 K": 0.767}, "notes_on_the_results": {"cautions": ["In cell 6, some interpolated modes away from Γ are imaginary, and are left out."]}}, "minimum_thermal_conductivity": {"method": "Cahill and Pohl's formula, for comparison, with the speeds of sound from Voigt's averages of VASP's r²SCAN+rVV10 elastic constants. For those a learned potential proposed how the ions follow a strain.", "known_error": "For about 75 oxides and nitrides, the value at 300 K was a median 1.0 times the measured one, and 0.7 to 1.6 for eight in ten. Such cells' Young's moduli average about a fifth under the measured ones, so the speeds are probably a tenth low.", "longitudinal_and_transverse_speeds_km_per_s": [4.04, 2.34], "at_300_k_w_per_m_k": 0.77, "at_high_temperature_w_per_m_k": 0.82}, "thermodynamics": {"method": "Our harmonic sums over the same r²SCAN+rVV10 modes of our DFT code, at constant volume.", "known_error": "They weren't checked against measurements. They leave out anharmonicity, expansion, the glass transition and the configurational entropy.", "heat_capacity_j_per_g_k": {"100 K": 0.146, "150 K": 0.217, "200 K": 0.274, "250 K": 0.318, "300 K": 0.354, "400 K": 0.404, "500 K": 0.435, "600 K": 0.456}, "vibrational_entropy_at_300_k_j_per_k_and_mole_of_atoms": 18.2, "zero_point_energy_mev_per_atom": 83.2}, "vibrations": {"method": "Our sums over the same harmonic r²SCAN+rVV10 modes and Allen–Feldman diffusivities of our DFT code, with the cells pooled. A participation ratio is 1 where all atoms share a mode's energy equally.", "known_error": "They weren't checked against measurements. In four cells of various glasses, VASP's wavenumbers agreed within about 5 cm⁻¹ (root mean square). So small a cell describes the lowest band poorly, and overstates a localised mode's participation ratio.", "columns": ["per cent of the modes", "their mean diffusivity in mm²/s", "per cent of the conductivity at 300 K", "their mean participation ratio at Γ", "per cent of the infrared intensity at Γ, by the Born charges of every cell"], "by_wavenumber_per_cm": {"0 to 100": [9.7, 0.578, 25.2, 0.25, 0.4], "100 to 200": [15.2, 0.38, 25.1, 0.37, 2.2], "200 to 300": [14.7, 0.324, 19.1, 0.41, 7.2], "300 to 400": [14.0, 0.27, 13.6, 0.37, 9.5], "400 to 500": [10.4, 0.168, 5.6, 0.27, 7.4], "500 to 600": [7.5, 0.135, 2.6, 0.18, 10.7], "600 to 700": [6.5, 0.179, 2.5, 0.16, 15.9], "700 to 800": [5.2, 0.262, 2.3, 0.17, 12.5], "800 to 900": [4.7, 0.27, 1.7, 0.18, 14.1], "900 to 1000": [5.0, 0.242, 1.2, 0.17, 9.4], "1000 to 1100": [4.8, 0.223, 0.8, 0.15, 7.1], "1100 to 1200": [2.1, 0.154, 0.2, 0.08, 3.3], "1200 to 1300": [0.1, 0.047, 0.0, 0.03, 0.2]}}, "dielectric_response": {"method": "Perturbation theory in r²SCAN+rVV10 by our DFT code, on a shifted 2×2×2 mesh, with the ions' part from the harmonic modes at Γ. One soft mode can dominate that part in a cell, so these are medians over every cell.", "known_error": "These weren't themselves checked against measurements. In 356 oxide cells both constants were a median 2% above those of a method in VASP, whose static constant erred by about 25% against measured oxides. That one was 1.6 to 1.8 times too high for five of nine films with much La or Zr, and only 0.4 to 0.6 of the four highest measured constants, those of Nb₂O₅, SrTa₂O₆, LaLuO₃ and a bismuth borate.", "electronic_dielectric_constant": 3.39, "static_dielectric_constant": 11.6, "mean_born_charges_e": {"O": -2.19, "Si": 3.87, "Ta": 5.83}}, "run_times": ["r²SCAN+rVV10 relaxation, perturbation theory with a field and Allen–Feldman sums in our DFT code, 6 runs (96 atoms): 455 to 557 s each on 16 vCPUs (AMD EPYC)."]}